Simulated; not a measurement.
{"formula": "InSb", "space_group": "F-43m", "property": "relaxed structure and ground state", "method": {"name": "vdW-DF3-opt2", "program": "VASP 6.6.1", "in_general": "The crystal is relaxed with density functional theory in VASP, a plane-wave PAW code, using vdW-DF3-opt2, a nonlocal van der Waals functional, with spin. DFT starts from a learned potential's guess (PET-MAD or PET-OMat) where that lies near the starting structure, and from the starting structure too where the guess goes far. A few collinear magnetic orders are tried wherever a moment survives, and the relaxation keeps the starting symmetry unless such an order lowers it. All this is at 0 K, for perfectly ordered crystals, without zero-point energy, spin–orbit coupling or a Hubbard U. VASP gives the energies, forces and stresses, and our own optimiser moves the atoms and the cell, with the stress corrected for the finite cutoff."}, "structure": {"cell": {"a": 6.573}, "sites": [["In", "4a", 0, 0, 0], ["Sb", "4c", 0.25, 0.25, 0.25]], "relaxed_in": "vdW-DF3-opt2", "starting_structure": "a measured one from the Crystallography Open Database", "before_relaxation": {"space_group": "F-43m", "cell": {"a": 6.487}, "sites": [["In", "4a", 0, 0, 0], ["Sb", "4c", 0.25, 0.25, 0.25]]}}, "values": {"volume_Å3_per_atom": 35.49, "density_g_per_cm3": 5.53, "formation_energy_eV_per_atom": -0.072, "band_gap_eV": 0.0, "magnetic_order": "none"}, "measured": ["Measured at an unlisted temperature: a = 6.478 Å (Wyckoff, Crystal Structures, volume 1, 1963; COD 9008853). The relaxed volume is 4.5% larger.", "The calculation began from the structure of COD 1538815 (Kolm et al., Physical Review 108, 965, 1957)."], "notes_on_the_results": {"notes": ["Relaxed InSb: space group F-43m, 2 atoms in the primitive cell, 35.49 Å³ per atom, 5.53 g/cm³", "Neighbours: In has 4 Sb at 2.85 Å [tetrahedron]. Sb has 4 In at 2.85 Å [tetrahedron].", "Formation energy: −0.072 eV per atom, from tetragonal In (space group I4/mmm) and rhombohedral Sb (space group R-3m).", "Magnetism: no moments survive from a start with parallel spins.", "Band gap (vdW-DF3-opt2): none, or under 0.05 eV, as the valence and conduction bands touch or nearly do. The density of states at the Fermi level, averaged over about 0.1 eV, is under 0.02 per eV per atom."]}, "run_times": {"this_calculation": ["VASP, vdW-DF3-opt2 single point (2 atoms, 4×4×4 k-mesh, spin-polarised, light settings): 16 s on 16 vCPUs (AMD EPYC).", "The learned potential PET-OMat, finite-difference Hessian to precondition DFT's relaxation, 2 runs (2 atoms): 8 to 10 s each on 4 vCPUs (AMD EPYC).", "VASP, vdW-DF3-opt2 relaxation, 2 runs (2 atoms): 2.3 min (9×9×9 k-mesh, 3 steps) and 2.9 min (12×12×12 k-mesh, 5 steps) on 16 vCPUs (AMD EPYC).", "VASP, vdW-DF3-opt2 single point with band energies (2 atoms, 9×9×9 k-mesh, bands at 256 k-points): 54 s on 16 vCPUs (AMD EPYC).", "Together these used 1.7 vCPU-hours."]}}